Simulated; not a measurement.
{"formula": "C16H14N4O2", "space_group": "P-1", "property": "Bader charges", "method": {"name": "r²SCAN+rVV10, with Bader's analysis of the density", "program": "our DFT code", "known_error": "In our tests on over 100 crystals, our DFT code's and VASP's mean charges of an element differed by 0.01 e in the median, and by about 0.3 e at most, in perchlorates, where our DFT code's match a calculation with all the electrons."}, "notes": ["Sites are numbered by element in the order of the structure's list, and are given only where an element's atoms differ by 0.05 e or more.", "A Bader charge is not an oxidation state: in a salt it's usually smaller, and in an alloy it also counts how the atoms share the space.", "Our own script averages the atoms' charges, and gives any maximum of the density on a bond between two like atoms of a non-metal or metalloid to those atoms."], "caution": "The crystal's structure or ground state is in some doubt; see the notes after the results.", "structure": {"cell": {"a": 7.733, "b": 9.515, "c": 10.647, "alpha": 92.34, "beta": 107.26, "gamma": 113.95}, "sites": [["C", "2i", 0.0061, 0.3098, 0.1169], ["C", "2i", 0.0578, 0.3887, 0.3831], ["C", "2i", 0.1257, 0.6426, 0.7143], ["C", "2i", 0.1522, 0.685, 0.8486], ["C", "2i", 0.1718, 0.097, 0.869], ["C", "2i", 0.1769, 0.0453, 0.7475], ["C", "2i", 0.1889, 0.3411, 0.216], ["C", "2i", 0.2151, 0.3804, 0.3507], ["C", "2i", 0.2106, 0.7898, 0.3565], ["C", "2i", 0.2442, 0.7466, 0.2434], ["C", "2i", 0.2575, 0.1582, 0.6747], ["C", "2i", 0.2693, 0.9475, 0.3994], ["C", "2i", 0.3071, 0.3549, 0.8462], ["C", "2i", 0.3213, 0.3152, 0.7241], ["C", "2i", 0.3626, 0.0568, 0.3286], ["C", "2i", 0.3902, 1.0026, 0.2169], ["H", "2i", -0.0122, 0.2804, 0.0132], ["H", "2i", 0.0788, 0.4185, 0.4877], ["H", "2i", 0.116, 0.0137, 0.9308], ["H", "2i", 0.1255, 0.9223, 0.7115], ["H", "2i", 0.1397, 0.7034, 0.4106], ["H", "2i", 0.1984, 0.6243, 0.2063], ["H", "2i", 0.2502, 0.6396, 0.6889], ["H", "2i", 0.3001, 0.3033, 0.085], ["H", "2i", 0.3388, 0.7702, 0.0303], ["H", "2i", 0.3552, 0.4005, 0.4275], ["H", "2i", 0.3562, 0.4762, 0.8885], ["H", "2i", 0.3872, 0.4048, 0.6707], ["H", "2i", 0.4097, 0.1802, 0.3588], ["H", "2i", 0.4613, 0.0836, 0.1585], ["O", "2i", 0.333, 0.7214, 0.9424], ["O", "2i", 0.3424, 0.3345, 0.185], ["N", "2i", 0.2283, 0.9825, 0.5146], ["N", "2i", 0.2367, 0.2482, 0.9186], ["N", "2i", 0.2924, 0.1257, 0.556], ["N", "2i", 0.3316, 0.8503, 0.1743]], "relaxed_in": "r²SCAN+rVV10", "starting_structure": "a measured one from the Crystallography Open Database"}, "values": {"mean_charges_e": {"C": 0.24, "H": 0.16, "O": -1.23, "N": -0.89}, "charges_of_unlike_sites_e": {"C1": -0.05, "C2": -0.05, "C3": -0.04, "C4": 0.56, "C5": 0.54, "C6": -0.01, "C7": 0.55, "C8": -0.04, "C9": -0.01, "C10": 0.55, "C11": 0.36, "C12": 0.36, "C13": 0.55, "C14": -0.02, "C15": -0.01, "C16": 0.53, "H1": 0.07, "H2": 0.03, "H3": 0.07, "H4": 0.13, "H5": 0.09, "H6": 0.1, "H7": 0.05, "H8": 0.63, "H9": 0.63, "H10": 0.04, "H11": 0.11, "H12": 0.1, "H13": 0.12, "H14": 0.11, "N1": -0.47, "N2": -1.31, "N3": -0.47, "N4": -1.32}, "mean_basin_volumes_Å3": {"C": 10.2, "H": 5.6, "O": 16.8, "N": 13.9}}, "ground_state": {"method": "r²SCAN+rVV10", "program": "our DFT code", "energy_above_hull_meV_per_atom": 262, "magnetic_order": "none"}, "notes_on_the_results": {"notes": ["The remaining notes are on the crystal's structure and ground state.", "Its volume ends 9% smaller than in the measured structure from which it began. The calculation leaves out thermal and zero-point expansion.", "In our tests on crystals of molecules, so narrow a gap in r²SCAN+rVV10 was typically 25 to 40% narrower than HSE06's, which may itself be too narrow."]}, "run_times": {"this_property": ["Our DFT code, r²SCAN+rVV10 single point with Bader charges (72 atoms, 60 k-points): 29 s on 16 vCPUs (AMD EPYC)."]}}